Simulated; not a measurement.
{"formula": "CuNb2O6", "space_group": "C2/m", "property": "dielectric response", "method": {"name": "r²SCAN finite displacements for the vibrations and the Born charges, by forces and Berry phases, and HSE06 perturbation theory for the electronic permittivity, at 0 K, in its magnetic order", "program": "dft", "known_error": "In our tests of this method on magnetic insulators in which HSE06 gave a value, most of them with a U, the electronic permittivity was typically 5% from the measured one (12 crystals, whose mean errors reached 10%), and the static one typically 7% (15, many measured at room temperature, whose mean errors reached 21%)."}, "notes": ["Perturbation theory here doesn't take r²SCAN with spin, so the electronic permittivity is HSE06's, on the same structure.", "The indices and the reflectance, at normal incidence, hold well below the gap and above the vibrations, and the polarisability is by Clausius and Mossotti's relation. A single permittivity is a mean over directions, and the single index and the reflectance follow from the mean electronic permittivity. The principal indices are listed lowest first, and the birefringence is their spread.", "Tensors have x along a and y in the plane of a and b, and a Born tensor is that of the atom at its site's listed position, with a row for each direction of the field. An element's sites are numbered in the structure's order.", "The listed frequencies are harmonic, at Γ and transverse, with each degenerate set given once. Stability away from Γ wasn't calculated.", "The remaining notes are on the crystal's structure and ground state.", "r²SCAN can choose the wrong magnetic order, or give one to a crystal that really has none."], "caution": "Some of these results are doubtful; see the notes after them.", "values": {"static_permittivity": null, "electronic_permittivity": 4.53, "ionic_permittivity": null, "refractive_index": 2.13, "principal_refractive_indices": [2.063, 2.117, 2.201], "birefringence": 0.138, "reflectance_below_the_gap": 0.13, "electronic_polarisability_Å3_per_formula_unit": 14.0, "static_permittivity_tensor": null, "electronic_permittivity_tensor": [[4.81, 0, 0.14], [0, 4.48, 0], [0.14, 0, 4.29]], "born_charges_e": [{"site": "Cu", "mean": 2.44, "tensor": [[2.66, 0, -0.88], [0, 2.18, 0], [0.1, 0, 2.47]]}, {"site": "Nb", "mean": 5.94, "tensor": [[6.29, 0, 0.97], [0, 6.44, 0], [0.05, 0, 5.09]]}, {"site": "O1", "mean": -2.3, "tensor": [[-3.82, 0, 0.32], [0, -0.99, 0], [0.34, 0, -2.1]]}, {"site": "O2", "mean": -2.78, "tensor": [[-1.71, 0, 0.54], [0, -5.02, 0], [0.83, 0, -1.61]]}, {"site": "O3", "mean": -2.08, "tensor": [[-2.1, 0, -1.4], [0, -1.51, 0], [-1.27, 0, -2.62]]}], "infrared_active_frequencies_cm-1": [23, 126, 190, 195, 213, 311, 326, 455, 475, 538, 695, 806], "permittivity_that_each_adds": null, "other_optical_frequencies_cm-1": [28, 165, 165, 226, 268, 281, 316, 450, 502, 689, 729, 866], "highest_polar_longitudinal_frequency_cm-1": 911}, "structure": {"cell": {"a": 9.784, "b": 3.781, "c": 6.401, "beta": 113.32}, "sites": [["Cu", "2a", 0, 0, 0], ["Nb", "4i", 0.1846, 0, 0.6535], ["O", "4i", 0.0129, 0, 0.7147], ["O", "4i", 0.3044, 0, 0.4291], ["O", "4i", 0.3456, 0, 0.9144]], "relaxed_in": "r²SCAN", "starting_structure": "a calculated one from the Open Quantum Materials Database"}, "ground_state": {"method": "r²SCAN", "program": "dft", "energy_above_hull_meV_per_atom": 53, "magnetic_order": "antiferromagnetic"}, "notes_on_the_results": {"notes": ["The static permittivity is too unsure to count as a result. It rests on a polar vibration so soft, at 23 cm⁻¹, that a small error in the forces would change it by more than a fifth. As calculated, the static permittivity would be 121 along b, and from 8.91 to 22.0 in the plane of a and c, with a mean of 50.7. The polar vibrations' mean frequency, weighted by what each adds and taken over inverse squares, is only roughly 27 cm⁻¹.", "The lowest optical vibration's kinetic energy is 78% Cu, 11% O and 11% Nb, and the highest one's 90% O.", "Where the gap without exact exchange is narrow or closed, as it is here, HSE06's electronic permittivity can be far off.", "The structure's symmetry forbids piezoelectricity.", "For comparison, the crystal was relaxed again and calculated wholly in PBEsol, with a U of 7 eV on Cu. Its volume there is 0.7% smaller. Its gap on the k-mesh is then 1.68 eV. That gives a mean electronic permittivity of 5.59 and no firm static one, with the lowest vibration at 69i cm⁻¹. That relaxation, and any run in PBEsol with phonons or Berry phases, count in this record's times, but not in its values.", "The remaining notes are on the crystal's structure and ground state.", "Another structure of this formula, a measured one (COD 1006090) in space group P2_1/c, lies 50 meV per atom below the crystal.", "Without a U, the gap in r²SCAN of a compound with moments on an open d shell can be several times too narrow."]}, "run_times": {"this_property": ["r²SCAN finite-difference Γ-point phonons with their ground state, 2 runs (18 atoms, spin-polarised): 3.9 min (120 k-points) and 21 min (432 k-points) on 16 vCPUs.", "r²SCAN single point with Berry-phase polarisation, 19 runs (18 atoms, 10×10×10 k-mesh, spin-polarised): 58 s to 7.3 min each on 16 vCPUs (Intel Xeon), summing to 76 min.", "HSE06 single point (18 atoms, 36 k-points, spin-polarised): 39 s on 16 vCPUs (Intel Xeon).", "HSE06 DFPT permittivity and Born charges with their ground state (18 atoms, 36 k-points, further k-points of its own for the field's response, spin-polarised): 5.6 min on 32 vCPUs (Intel Xeon).", "PBEsol+U single point, 4 runs (18 atoms, spin-polarised): from 7 s (25 k-points, light settings) to 13 s (48 k-points) on 4 vCPUs (AMD EPYC), summing to 39 s.", "PBEsol+U single point (18 atoms, 200 k-points, spin-polarised): 11 s on 16 vCPUs (AMD EPYC).", "PBEsol+U search for the lowest filling of the orbitals, 2 runs (18 atoms, 15 k-points, spin-polarised, light settings): 5 to 31 s each on 4 vCPUs (AMD EPYC).", "PBEsol+U relaxation (18 atoms, 48 k-points, spin-polarised, 7 steps): 12 s on 16 vCPUs (AMD EPYC).", "PBEsol+U single point with band energies, 2 runs (18 atoms, 200 k-points, spin-polarised): 16 s (bands at 31 k-points) and 20 s (bands at 103 k-points) on 16 vCPUs (AMD EPYC).", "PBEsol+U DFPT Γ-point phonons, permittivity and Born charges with their ground state (18 atoms, 100 k-points, further k-points of its own for the field's response, spin-polarised): 2.5 min on 16 vCPUs (Intel Xeon).", "Together these used 31 vCPU-hours."]}}